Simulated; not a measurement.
{"formula": "Sc3CoNi8", "space_group": "R3m", "property": "Bader charges", "method": {"name": "r²SCAN, with Bader's analysis of the density", "program": "our DFT code", "known_error": "In our tests on over 100 crystals, our DFT code's and VASP's mean charges of an element differed by 0.01 e in the median, and by about 0.3 e at most, in perchlorates, where our DFT code's match a calculation with all the electrons."}, "notes": ["Sites are numbered by element in the order of the structure's list, and are given only where an element's atoms differ by 0.05 e or more.", "A Bader charge is not an oxidation state: in a salt it's usually smaller, and in an alloy it also counts how the atoms share the space.", "Our own script averages the atoms' charges, and gives any maximum of the density on a bond between two like atoms of a non-metal or metalloid to those atoms.", "Electrons between the atoms, as in an electride, count as an atom's unless the density has a maximum there.", "The remaining notes are on the crystal's structure and ground state.", "r²SCAN puts the magnetic metals Cr, Fe and Co too low in energy beside many of their compounds, so one that has been made can seem unstable, most of all where that element is among its competing phases.", "r²SCAN can give a metal moments that are too large, or that the real one lacks, and can choose the wrong order."], "structure": {"cell": {"a": 4.77, "c": 23.485}, "sites": [["Sc", "3a", 0, 0, 0], ["Sc", "3a", 0, 0, 0.13], ["Sc", "3a", 0, 0, 0.5162], ["Co", "3a", 0, 0, 0.6345], ["Ni", "3a", 0, 0, 0.3188], ["Ni", "3a", 0, 0, 0.819], ["Ni", "9b", 0.1673, 0.8327, 0.4016], ["Ni", "9b", 0.1682, 0.8318, 0.9028]], "relaxed_in": "r²SCAN", "starting_structure": "a calculated one from the Alexandria database"}, "values": {"mean_charges_e": {"Sc": 1.54, "Co": -0.04, "Ni": -0.57}, "charges_of_unlike_sites_e": {"Ni1": -0.43, "Ni2": -0.69, "Ni3": -0.59, "Ni4": -0.56}, "mean_basin_volumes_Å3": {"Sc": 10.3, "Co": 14.0, "Ni": 13.7}}, "ground_state": {"method": "r²SCAN", "program": "our DFT code", "energy_above_hull_meV_per_atom": 30, "magnetic_order": "ferromagnetic"}, "run_times": {"this_property": ["Our DFT code, r²SCAN single point with Bader charges (12 atoms, 784 k-points, spin-polarised): 89 s on 16 vCPUs (AMD EPYC)."]}}